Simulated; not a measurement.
{"formula": "MgRu2Si", "space_group": "Fm-3m", "property": "optical response and colour of a metal", "method": {"name": "r²SCAN", "program": "dft", "known_error": "In our tests on 21 metals, its reflectance near 633 nm missed the measured one by 4 percentage points in the median, but by 19 to 28 in copper, TiN and AuAl₂, and in an earlier test by 38 in VN."}, "notes": ["The spectrum is that of independent particles, without local fields or spin–orbit coupling. The free electrons' damping isn't calculated, but taken as 0.1 eV. The transitions between bands are smeared by 0.1 eV, and their lifetimes, which would smooth peaks and dips, are left out.", "A reflectance is a flat surface's at normal incidence, and the colour is that of its mirror reflection in daylight. They and ε are means over polarisations. The film is free-standing and has that mean ε, and the sunlight is AM1.5G. The sphere is far smaller than the wavelength, and a value for a range is a mean over photon energy. The dip is the lowest clear local minimum from 390 to 750 nm, and its place is only rough.", "The lowest plasmon is taken as the first energy at which ε₁ rises through zero with an ε₂ under 2, or under 5 if that zero is sharp. The strongest peak of energy loss can lie far higher. Over 8 eV ε₁ often grazes zero, so the plasmon can be many eV wide, and another zero could have counted. Its energy hasn't been tested against measurement."], "caution": "The crystal's structure or ground state is in some doubt; see the notes after the results.", "values": {"unscreened_plasma_energy_of_free_electrons_eV": 7.5, "lowest_plasmon_eV": 20.65, "interband_onset_eV": null, "reflectance_percent": {"450 nm": 39, "550 nm": 25, "633 nm": 46, "650 nm": 56}, "permittivity_at_633_nm": {"ε1": -2.4, "ε2": 3.5}, "dip_in_reflectance": {"wavelength_nm": 570, "reflectance_percent": 24}, "interband_ε2": {"0.5 eV": 22, "0.75 eV": 6.2, "1 eV": 2.8, "1.25 eV": 2.0, "1.5 eV": 1.7, "2 eV": 3.0, "3 eV": 15, "5 eV": 6.7}, "plasmonic_quality_−ε1/ε2_at_633_nm": 0.67, "colour_CIELAB": {"L*": 61, "a*": 17, "b*": -13, "C*": 21}, "sunlight_absorbed_by_an_opaque_piece_percent": 32, "daylight_through_a_10_nm_film_percent": 58, "absorption_of_a_small_sphere_in_water_um2_per_um3": {"400 to 700 nm": 24, "700 to 1350 nm": 3.8}, "mean_interband_ε2_from_800_to_2500_nm": 5.0}, "structure": {"cell": {"a": 5.95}, "sites": [["Mg", "4a", 0, 0, 0], ["Ru", "8c", 0.25, 0.25, 0.25], ["Si", "4b", 0.5, 0.5, 0.5]], "relaxed_in": "r²SCAN", "starting_structure": "a calculated one from the Alexandria database"}, "ground_state": {"method": "r²SCAN", "program": "dft", "energy_above_hull_meV_per_atom": 70, "magnetic_order": "none"}, "notes_on_the_results": {"notes": ["The mean ε₁ first rises through zero at 2.08 eV, but with an ε₂ of 4.1 that is too damped to count as a plasmon. With such a loss a zero counts only if its width is under a fifth of its energy, and this one's width is 0.43 eV. The lowest zero that is sharp, or has little loss, is the plasmon at 20.65 eV.", "Up to 8 eV, the mean ε₂ of the transitions between bands has local peaks of 15 at 3.0 eV, 12 at 3.9 eV and 11 at 6.4 eV. It is already over 1 at 0.3 eV, the lowest energy that is looked at, so no onset is given. A clear window, in which it stays under 1 just above the plasmon, is looked for only where the plasmon lies under 5 eV.", "Between 0.5 and 5 eV, a small sphere of it in water absorbs with its most prominent peak at 1.90 eV, where its cross-section for each volume is 62 μm² per μm³ and ε is −3.7 + 3.3i. The sphere's plasmon needs ε₁ near −3.5 and a small ε₂.", "The remaining notes are on the crystal's structure and ground state.", "Another structure of this formula, one from OQMD in space group Cmcm, lies 49 meV per atom below the crystal."]}, "run_times": {"this_property": ["r²SCAN single point with independent-particle optics (4 atoms, 10×10×10 k-mesh, 52 bands, k·p interpolation between the k-points): 30 s on 4 vCPUs (Intel Xeon)."]}}